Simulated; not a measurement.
{"formula": "Mg2IrSn", "space_group": "P6_3/mmc", "property": "Mössbauer parameters", "of": {"nucleus": "193Ir"}, "method": {"name": "r²SCAN", "program": "dft", "known_error": "These runs use's own PAW data, which differ from the ground state's."}, "notes": ["Spin–orbit coupling is left out, which can move the gradients at and beside Ir and Sn. In our tests it moved some heavy elements' by next to nothing, and Bi's in Bi₂Se₃ by over half."], "values": {"sites": {"Ir": {"isomer_shift_mm_per_s": 0.03, "quadrupole_splitting_mm_per_s": -0.89, "Vzz_1e21_V_per_m2": -5.75, "asymmetry": 0, "Vzz_axis": "along c (towards a neighbouring Mg)"}}}, "structure": {"cell": {"a": 4.533, "c": 8.618}, "sites": [["Mg", "4f", "1/3", "2/3", 0.576], ["Ir", "2c", "1/3", "2/3", 0.25], ["Sn", "2b", 0, 0, 0.25]], "relaxed_in": "r²SCAN", "starting_structure": "a calculated one from the Open Quantum Materials Database"}, "ground_state": {"method": "r²SCAN", "program": "dft", "energy_above_hull_meV_per_atom": 0, "magnetic_order": "none"}, "notes_on_the_results": {"notes": ["The parameters are for atoms at rest. Velocities are for the γ ray of 73 keV. The splitting has the sign of eQVzz, for the ground level's tabulated quadrupole moment Q of +751 mb (Stone, IAEA, INDC(NDS)-0833, 2021).", "At Ir, a coarser mesh of k-points changes the quadrupole splitting by 0.13 mm/s.", "By Löwdin's projections in the DFT code, Ir's d orbitals hold 8.53 electrons, and dxy + dx²−y² − (dxz + dyz)/2 − dz² is −0.11, with z along the axis of Vzz. These counts move charge from anions to cations, so they compare only between sites with like neighbours, and to about 0.03 electron. A positive imbalance makes Vzz more positive, but uneven p orbitals, which aren't counted, often outweigh it.", "The isomer shift is against Ir metal, from the density at the nucleus by a straight line that is fitted to the measured shifts of 7 sites. So few sites make the known error itself unsure, and five of them are complex ions, which we calculated in salts of our own choice."]}, "run_times": {"this_property": ["r²SCAN single point with electric field gradients (8 atoms, 3,240 k-points): 1.8 min on 4 vCPUs (Intel Xeon).", "r²SCAN single point with electric field gradients on a coarser k-mesh as a check (8 atoms, 1,568 k-points): 27 s on 4 vCPUs (Intel Xeon).", "r²SCAN single point (8 atoms, 726 k-points): 17 s on 4 vCPUs (AMD EPYC).", "Together these used 9.9 vCPU-minutes."]}}